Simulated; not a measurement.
{"formula": "TaNiPt", "space_group": "Ama2", "property": "plasma frequency and Fermi velocity", "method": {"name": "r²SCAN", "program": "The DFT code and BoltzTraP2 26.3.1", "known_error": "In our tests on 28 metals, its plasma frequencies missed the measured ones by 13% in the median and were mostly too high, most of all in the magnets Fe and FeSn, at 1.7 and 2.6 times the measured."}, "notes": ["BoltzTraP2 interpolated the bands from 374 irreducible k-points. The sums over the Fermi surface are at 300 K, without spin–orbit coupling. The plasma frequency is Drude's, unscreened. All electrons are taken to have one mean free path λ, which isn't calculated. Correlations that make electrons heavier are left out."], "structure": {"cell": {"a": 4.609, "b": 4.641, "c": 8.179}, "sites": [["Ta", "4b", 0.25, 0.2356, 0], ["Ni", "4b", 0.25, 0.224, 0.3433], ["Pt", "4b", 0.25, 0.2242, 0.6712]], "relaxed_in": "r²SCAN", "starting_structure": "a calculated one from the Open Quantum Materials Database"}, "values": {"plasma_frequency_eV": 3.9, "rms_fermi_velocity_1e5_m_per_s": 4.71, "resistivity_times_mean_free_path_1e-16_ohm_m2": 16.0, "lowest_plasma_frequency_eV": 3.59, "highest_plasma_frequency_eV": 4.09, "resistivity_times_mean_free_path_along_best_axis_1e-16_ohm_m2": 14.4, "resistivity_times_mean_free_path_along_worst_axis_1e-16_ohm_m2": 18.5}, "ground_state": {"method": "r²SCAN", "program": "dft", "energy_above_hull_meV_per_atom": 1, "magnetic_order": "none"}, "notes_on_the_results": {"notes": ["The plasma frequency is 4.09 eV along a, 4.01 along b and 3.59 along c, with a root mean square of 3.90. On their own k-mesh, these sums have 0.38 states per eV and atom at the Fermi level.", "The resistivity times λ is 14.4 × 10⁻¹⁶ Ω m² along a, 15.8 along b and 18.5 along c, with a harmonic mean of 16.0."]}, "run_times": {"this_property": ["r²SCAN single point with band energies, 2 runs (6 atoms, 560 k-points): 28 s (bands at 155 k-points) and 43 s (bands at 320 k-points) on 4 vCPUs (AMD EPYC).", "r²SCAN single point with band energies (6 atoms, 560 k-points, bands at 374 k-points): 13 s on 16 vCPUs (AMD EPYC).", "BoltzTraP2, band interpolation and Boltzmann transport, 2 runs (6 atoms, 2 bands): 5 s (155 irreducible k-points) and 5 s (374 irreducible k-points) on 4 vCPUs (AMD EPYC).", "Together these used 8.9 vCPU-minutes."]}}